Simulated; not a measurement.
{"formula": "As2TeSe2", "space_group": "R-3m", "property": "Bader charges", "method": {"name": "r²SCAN+rVV10, with Bader's analysis of the density", "program": "our DFT code", "known_error": "In our tests on over 100 crystals, our DFT code's and VASP's mean charges of an element differed by 0.01 e in the median, and by about 0.3 e at most, in perchlorates, where our DFT code's match a calculation with all the electrons."}, "notes": ["A Bader charge is not an oxidation state: in a salt it's usually smaller, and in an alloy it also counts how the atoms share the space.", "Our own script averages the atoms' charges, and gives any maximum of the density on a bond between two like atoms of a non-metal or metalloid to those atoms.", "The values leave out spin–orbit coupling."], "caution": "The crystal's structure or ground state is in some doubt; see the notes after the results.", "structure": {"cell": {"a": 3.872, "c": 28.462}, "sites": [["As", "6c", 0, 0, 0.4009], ["Te", "3a", 0, 0, 0], ["Se", "6c", 0, 0, 0.2161]], "relaxed_in": "r²SCAN+rVV10", "starting_structure": "a calculated one from the Alexandria database"}, "values": {"mean_charges_e": {"As": 0.46, "Te": -0.21, "Se": -0.35}, "mean_basin_volumes_Å3": {"As": 18.7, "Te": 28.6, "Se": 28.7}}, "ground_state": {"method": "r²SCAN+rVV10", "program": "our DFT code", "energy_above_hull_meV_per_atom": 72, "magnetic_order": "none"}, "notes_on_the_results": {"notes": ["The remaining notes are on the crystal's structure and ground state.", "Another structure of this formula, one built by analogy with a form of Sb₂TeSe₂, in space group R3m, lies 51 meV per atom below the crystal.", "In r²SCAN+rVV10, a gap as narrow as this crystal's is often half the real one, or less."]}, "run_times": {"this_property": ["Our DFT code, r²SCAN+rVV10 single point with Bader charges (5 atoms, 432 k-points): 11 s on 4 vCPUs (AMD EPYC)."]}}